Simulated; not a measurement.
{"material": "amorphous SiO₂/largely crystalline HfO₂ with an oxide layer of 75% Li and 25% Dy", "family": "dipole layers between amorphous silica and largely crystalline hafnia", "design": {"dopant": "Li", "codopant": "Dy", "share": 25}, "added_cations_1e14_per_cm2": {"Dy": 1.81, "Li": 5.44}, "method": "Learned potentials made this structure. NEP89 quenched the two films, and PET-MAD relaxed them, and then, with every mass set to 25 u, melted the middle of the stack at 5000 K, held it at 3200 K for 4.5 ps, cooled it to 1400 K in 9 ps and then to 100 K, and relaxed it. r²SCAN in our DFT code at 500 eV (PAW, Γ point, dipole correction) then relaxed it for up to 12 steps, towards 0.12 eV/Å. Atoms tagged 0 stayed where the potentials put them, and those tagged 2 moved as one body. The undoped stacks' and crystalline oxides' values were calculated beforehand in our DFT code, with the same PAW files. A threshold shift is the vacuum step of a blank, which is the same stack with a layer of HfO₂, less this stack's. The learned potential is poor for open 4f shells, so it melted Y in place of Dy, and only the DFT relaxation tells the two apart. There Dy is trivalent, with its 4f electrons held in the core, so their levels are left out of the gap.", "check_against_measurements": "This method missed its check: for six elements, differences between mean shifts were 0.32 V off, where 0.25 was allowed and predicting no change gives 0.44. That supports a large change's direction, and not its size. The other quantities are unchecked. Measured with Dy alone, in other stacks: about −0.25 V from a 1 nm cap, of which an unknown share reached the interface (Van Elshocht et al., Journal of Vacuum Science and Technology B 27, 209, 2009). No measured shift was compared for Li.", "limits": "There is no silicon channel, gate metal or fixed charge, and the layer was put at the interface by hand. The potentials have no explicit long-range electrostatics. PET-MAD's energies favour large dipoles more than r²SCAN's do, so it probably exaggerates differences between layers. The slab's free faces can set its gap. The melt's height is fixed by an assumed volume for each oxide, which the added thickness mostly repeats.", "note": "This is one small glass. Its step scatters from glass to glass by 0.6 to 1.2 V, depending on the layer, so only the mean of many is a prediction. A state's shares are as our DFT code divides it among the atoms, and another division would give other shares.", "caution": "Some of these results are doubtful; see the notes after them.", "zero_of_the_shifts": "The blank only adds HfO₂ to HfO₂, which should shift nothing, yet its vacuum step lies 0.26 ± 0.05 V from that of the stack with no layer, for an unknown cause. So the zero of these shifts is unsure by about that much, and those from the blank were mostly more negative than the measured ones.", "threshold_shift_of_all_cells_V": {"mean": -0.707, "standard_error": 0.075, "cells": 128, "mean_from_the_stack_with_no_layer": -0.443}, "r2SCAN": {"vacuum_step_hafnia_less_silica_eV": 0.172, "slab_gap_eV": 3.758, "highest_filled_state_shares": {"O": 0.96, "Si": 0.0, "Hf": 0.04, "Li": 0.0, "Dy": 0.0}, "lowest_empty_state_shares": {"O": 0.64, "Si": 0.16, "Hf": 0.05, "Li": 0.06, "Dy": 0.08}, "threshold_shift_V": -2.557, "largest_force_left_eV_per_angstrom": 0.089, "dopants": {"Dy": {"effective_coordination_number": 4.54, "oxygen_bond_angstrom": 2.248, "share_of_its_oxygens_on_Si": 0.4, "share_of_its_oxygens_on_Hf": 0.7}, "Li": {"effective_coordination_number": 3.3, "oxygen_bond_angstrom": 2.004, "share_of_its_oxygens_on_Si": 0.71, "share_of_its_oxygens_on_Hf": 0.67}}, "Si_O_Si_bridges": 38, "oxygens_on_one_Si": 20, "O_O_bonds": 0}, "structure_from_the_learned_potentials": {"cell_angstrom": [10.5, 10.5, 28.0], "elements": "O Si Si Si O O O Si O O O Si Si O Si O Si Si Si O Si O O Si O O O Si Si O O O O O Si O O Si O O Si O O O O Si O O Si O O O O Si O Si O O O Si Si O O Si O O O O O O O O Hf O O Hf O O O O Hf O O Hf Hf O Hf O O O Hf O Hf O O O O O Hf O Hf O O O Hf O O Hf O O Hf Hf O O Hf O O O O Hf Hf O O O O Hf O Hf O O Hf O O O Hf O O O Hf O Hf O O Hf O Li Li Dy Li O Li O Li O Dy Li O O", "tags": "11100011111001000110111001011001110001011000001100101011000001110010000121212211121221122211111221212111221211112122221122111122221211222222112111111111111111", "positions_angstrom": [[2.789, 4.846, 11.991], [3.336, 3.519, 11.274], [6.451, 7.257, 9.202], [1.159, 3.825, 6.019], [6.919, 7.622, 6.035], [6.469, 1.469, 6.256], [10.351, 4.036, 9.93], [0.33, 2.712, 10.839], [7.516, 9.533, 15.02], [8.034, 10.228, 11.004], [0.08, 8.212, 11.918], [8.874, 3.632, 6.345], [10.361, 4.846, 8.52], [4.119, 5.605, 18.984], [3.841, 4.795, 5.823], [1.033, 4.197, 7.606], [7.846, 0.888, 6.934], [7.162, 0.724, 10.064], [4.549, 9.598, 10.062], [4.77, 3.497, 5.424], [6.229, 2.816, 12.095], [6.964, 7.132, 16.804], [9.134, 6.315, 15.703], [8.081, 8.376, 6.919], [1.217, 0.791, 8.256], [1.56, 10.082, 10.611], [1.856, 8.238, 7.437], [5.874, 6.752, 15.619], [0.568, 0.014, 9.478], [8.982, 2.022, 6.638], [10.392, 9.069, 8.888], [4.588, 2.747, 12.025], [5.457, 8.226, 10.016], [8.682, 4.373, 13.876], [2.26, 1.358, 7.153], [3.602, 4.779, 7.422], [3.718, 9.927, 8.646], [5.95, 9.674, 15.377], [2.317, 4.683, 5.231], [7.019, 2.295, 10.707], [0.418, 10.384, 14.749], [7.567, 8.204, 8.478], [1.594, 2.268, 6.004], [10.159, 4.002, 5.393], [4.715, 6.122, 5.501], [6.066, 3.047, 6.307], [3.859, 5.269, 14.31], [5.597, 0.329, 10.067], [0.318, 7.854, 7.912], [0.245, 6.421, 8.686], [10.108, 2.844, 12.252], [8.157, 9.908, 6.378], [3.81, 9.406, 11.478], [4.162, 3.597, 8.364], [1.983, 2.66, 10.916], [7.48, 5.354, 13.349], [7.372, 3.883, 5.783], [3.384, 2.216, 7.966], [7.768, 0.681, 8.519], [3.17, 9.232, 7.27], [5.41, 7.195, 6.511], [4.067, 3.995, 9.896], [7.36, 6.338, 10.12], [2.704, 5.775, 13.337], [5.585, 6.609, 8.026], [2.811, 0.039, 6.377], [10.232, 1.283, 10.196], [9.612, 7.793, 6.791], [8.996, 4.578, 7.667], [4.389, 8.449, 6.579], [5.712, 3.369, 7.879], [7.972, 6.744, 12.778], [4.151, 0.003, 22.341], [4.766, 6.206, 16.621], [5.623, 0.004, 20.956], [1.365, 3.564, 18.26], [2.858, 8.761, 22.713], [8.143, 7.002, 20.761], [10.332, 8.929, 15.053], [6.529, 5.595, 14.683], [1.863, 8.95, 12.206], [8.147, 3.503, 20.763], [1.364, 8.452, 19.176], [4.151, 3.504, 22.343], [6.735, 5.256, 21.247], [0.771, 7.148, 17.218], [8.617, 2.386, 14.288], [5.618, 7.005, 20.954], [0.052, 1.753, 22.764], [0.052, 8.755, 22.766], [3.952, 4.25, 16.049], [6.578, 5.124, 19.051], [10.009, 7.308, 18.912], [8.082, 2.568, 16.098], [3.423, 0.3, 17.458], [2.898, 0.005, 20.755], [5.299, 8.752, 22.769], [6.353, 8.766, 19.18], [9.403, 3.503, 22.344], [5.967, 10.264, 16.898], [1.485, 5.258, 21.242], [1.222, 1.844, 19.102], [4.754, 10.435, 14.589], [5.42, 8.12, 14.9], [1.488, 1.756, 21.24], [0.367, 7.007, 20.951], [0.041, 3.921, 16.727], [6.738, 1.754, 21.249], [5.734, 1.696, 19.01], [3.297, 3.231, 17.844], [5.661, 6.953, 18.561], [8.759, 8.27, 16.051], [5.623, 3.505, 20.956], [9.037, 8.681, 17.912], [1.487, 8.756, 21.239], [0.372, 0.006, 20.95], [0.05, 5.255, 22.766], [5.296, 5.255, 22.769], [1.205, 5.512, 13.975], [4.965, 3.668, 18.897], [9.401, 7.004, 22.343], [8.149, 10.498, 20.763], [5.719, 3.699, 17.0], [9.21, 5.648, 18.448], [1.097, 0.62, 16.013], [4.971, 10.258, 18.659], [2.896, 3.506, 20.759], [9.406, 0.002, 22.342], [8.11, 5.256, 22.717], [8.112, 1.756, 22.718], [3.1, 0.714, 15.565], [2.856, 5.26, 22.713], [1.812, 10.193, 13.82], [2.356, 5.296, 16.767], [6.737, 8.754, 21.246], [2.892, 7.014, 20.757], [0.371, 3.506, 20.951], [2.86, 1.757, 22.712], [4.148, 7.006, 22.342], [5.3, 1.754, 22.769], [2.552, 6.9, 18.422], [1.346, 5.365, 19.197], [8.11, 8.754, 22.719], [0.529, 5.66, 15.891], [2.876, 7.345, 12.959], [6.614, 1.774, 17.075], [9.414, 0.731, 11.983], [8.629, 8.038, 11.197], [1.596, 0.108, 18.367], [3.367, 2.561, 15.175], [4.532, 8.669, 13.186], [6.666, 4.414, 12.21], [7.253, 4.493, 10.213], [6.926, 2.037, 13.321], [8.021, 4.663, 17.056], [10.359, 4.615, 12.926], [9.81, 0.78, 13.968], [4.062, 8.257, 18.306]]}, "structure_after_r2SCAN": {"cell_angstrom": [10.5, 10.5, 28.0], "elements": "O Si Si Si O O O Si O O O Si Si O Si O Si Si Si O Si O O Si O O O Si Si O O O O O Si O O Si O O Si O O O O Si O O Si O O O O Si O Si O O O Si Si O O Si O O O O O O O O Hf O O Hf O O O O Hf O O Hf Hf O Hf O O O Hf O Hf O O O O O Hf O Hf O O O Hf O O Hf O O Hf Hf O O Hf O O O O Hf Hf O O O O Hf O Hf O O Hf O O O Hf O O O Hf O Hf O O Hf O Li Li Dy Li O Li O Li O Dy Li O O", "tags": "11100011111001000110111001011001110001011000001100101011000001110010000121212211121221122211111221212111221211112122221122111122221211222222112111111111111111", "positions_angstrom": [[2.622, 4.724, 11.903], [3.249, 3.43, 11.202], [6.464, 7.25, 9.201], [1.159, 3.825, 6.019], [6.919, 7.622, 6.035], [6.469, 1.469, 6.256], [10.325, 4.065, 9.935], [0.285, 2.675, 10.745], [7.191, 9.238, 14.839], [8.037, 10.214, 11.002], [-0.004, 7.952, 11.781], [8.874, 3.632, 6.345], [10.361, 4.846, 8.52], [3.795, 5.267, 18.854], [3.841, 4.795, 5.823], [1.033, 4.197, 7.606], [7.846, 0.888, 6.934], [7.146, 0.686, 10.063], [4.518, 9.545, 10.06], [4.77, 3.497, 5.424], [6.117, 2.717, 12.049], [6.62, 6.867, 16.694], [8.797, 6.048, 15.597], [8.081, 8.376, 6.919], [1.217, 0.791, 8.256], [1.286, 10.174, 10.75], [1.856, 8.238, 7.437], [5.522, 6.454, 15.526], [0.472, 0.045, 9.455], [8.982, 2.022, 6.638], [10.392, 9.069, 8.888], [4.478, 2.634, 11.955], [5.464, 8.197, 10.031], [8.525, 4.169, 13.808], [2.26, 1.358, 7.153], [3.602, 4.779, 7.422], [3.718, 9.927, 8.646], [5.639, 9.38, 15.248], [2.317, 4.683, 5.231], [6.954, 2.253, 10.67], [0.122, 10.123, 14.707], [7.567, 8.204, 8.478], [1.594, 2.268, 6.004], [10.159, 4.002, 5.393], [4.715, 6.122, 5.501], [6.066, 3.047, 6.307], [3.636, 5.086, 14.234], [5.581, 0.26, 10.114], [0.318, 7.854, 7.912], [0.245, 6.421, 8.686], [10.109, 2.703, 12.178], [8.157, 9.908, 6.378], [3.635, 9.269, 11.369], [4.162, 3.597, 8.364], [1.935, 2.57, 10.742], [7.314, 5.184, 13.372], [7.372, 3.883, 5.783], [3.384, 2.216, 7.966], [7.768, 0.681, 8.519], [3.17, 9.232, 7.27], [5.41, 7.195, 6.511], [4.045, 3.994, 9.888], [7.363, 6.341, 10.143], [2.497, 5.629, 13.261], [5.585, 6.609, 8.026], [2.811, 0.039, 6.377], [10.094, 1.352, 10.004], [9.612, 7.793, 6.791], [8.996, 4.578, 7.667], [4.389, 8.449, 6.579], [5.712, 3.369, 7.879], [7.774, 6.615, 12.875], [3.865, -0.329, 22.175], [4.436, 5.902, 16.542], [5.337, -0.328, 20.79], [0.962, 3.233, 18.081], [2.572, 8.428, 22.547], [7.857, 6.67, 20.596], [9.972, 8.686, 14.924], [6.282, 5.294, 14.653], [1.697, 8.806, 12.127], [7.86, 3.171, 20.597], [1.055, 8.098, 19.005], [3.865, 3.171, 22.178], [6.449, 4.924, 21.081], [0.456, 6.838, 17.038], [8.436, 2.211, 14.339], [5.332, 6.672, 20.788], [-0.234, 1.421, 22.598], [-0.235, 8.422, 22.6], [3.605, 3.939, 15.923], [6.269, 4.805, 18.878], [9.736, 6.938, 18.76], [7.727, 2.329, 16.068], [3.154, 0.008, 17.311], [2.612, -0.328, 20.589], [5.013, 8.42, 22.603], [6.054, 8.446, 19.027], [9.117, 3.171, 22.178], [5.679, 9.929, 16.773], [1.198, 4.926, 21.076], [0.89, 1.524, 18.93], [4.451, 10.152, 14.456], [5.097, 7.819, 14.788], [1.202, 1.423, 21.074], [0.081, 6.675, 20.785], [-0.243, 3.524, 16.413], [6.452, 1.421, 21.083], [5.397, 1.378, 18.862], [2.91, 2.931, 17.695], [5.334, 6.644, 18.461], [8.417, 7.982, 15.942], [5.337, 3.172, 20.791], [8.725, 8.317, 17.804], [1.201, 8.424, 21.073], [0.086, -0.327, 20.784], [-0.237, 4.923, 22.6], [5.01, 4.923, 22.604], [0.982, 5.376, 13.85], [4.577, 3.337, 18.774], [9.115, 6.672, 22.177], [7.863, 10.165, 20.597], [5.33, 3.379, 16.874], [9.002, 5.237, 18.26], [0.803, 0.298, 15.999], [4.663, 9.926, 18.538], [2.61, 3.174, 20.593], [9.12, -0.331, 22.177], [7.823, 4.924, 22.551], [7.826, 1.424, 22.552], [2.802, 0.434, 15.443], [2.57, 4.928, 22.547], [1.528, 9.929, 13.796], [2.017, 5.007, 16.595], [6.45, 8.422, 21.081], [2.605, 6.681, 20.591], [0.084, 3.174, 20.785], [2.573, 1.425, 22.546], [3.862, 6.674, 22.176], [5.013, 1.421, 22.603], [2.253, 6.566, 18.23], [1.047, 5.041, 19.027], [7.823, 8.421, 22.554], [0.189, 5.351, 15.732], [2.713, 7.191, 12.875], [6.246, 1.489, 16.987], [9.448, 0.783, 11.924], [8.463, 7.996, 11.391], [1.223, -0.185, 18.125], [3.023, 2.282, 14.999], [4.307, 8.363, 13.072], [6.531, 4.323, 12.157], [7.217, 4.486, 10.279], [6.778, 1.929, 13.281], [7.601, 4.429, 16.952], [10.179, 4.453, 12.814], [9.591, 0.605, 13.921], [3.746, 7.95, 18.175]]}, "notes_on_the_results": {"known_limit": "Where our DFT code holds a lanthanide's 4f shell in the core, it uses pslibrary's PAW files with an added f projector. That projector was set by agreement with VASP, so a repeat in VASP isn't wholly independent. "}, "run_times": ["melt and quench of 2 cells with the learned potential PET-MAD, 64 runs (158 atoms): 2,567 to 4,824 s each on 4 vCPUs (AMD EPYC, Intel Xeon).", "r²SCAN relaxation in our DFT code, 128 runs (158 atoms): 110 to 700 s each on 16 vCPUs (AMD EPYC, Intel Xeon).", "HSE06 single point in our DFT code, 4 runs (158 atoms): 462 to 659 s each on 16 vCPUs (AMD EPYC)."]}